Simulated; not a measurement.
{"formula": "Sn3O(PO4)3", "space_group": "P2_1/m", "property": "Bader charges", "method": {"name": "r²SCAN, with Bader's analysis of the density", "program": "our DFT code", "known_error": "In our tests on over 100 crystals, our DFT code's and VASP's mean charges of an element differed by 0.01 e in the median, and by about 0.3 e at most, in perchlorates, where our DFT code's match a calculation with all the electrons."}, "notes": ["Sites are numbered by element in the order of the structure's list, and are given only where an element's atoms differ by 0.05 e or more.", "A Bader charge is not an oxidation state: in a salt it's usually smaller, and in an alloy it also counts how the atoms share the space.", "Our own script averages the atoms' charges, and gives any maximum of the density on a bond between two like atoms of a non-metal or metalloid to those atoms.", "Electrons between the atoms, as in an electride, count as an atom's unless the density has a maximum there.", "The values leave out spin–orbit coupling."], "values": {"mean_charges_e": {"Sn": 2.49, "P": 3.88, "O": -1.47}, "charges_of_unlike_sites_e": {"Sn1": 2.65, "Sn2": 2.1, "Sn3": 2.71, "O1": -1.46, "O2": -1.51, "O3": -1.49, "O4": -1.45, "O5": -1.5, "O6": -1.29, "O7": -1.52, "O8": -1.48, "O9": -1.46, "O10": -1.51}, "mean_basin_volumes_Å3": {"Sn": 12.5, "P": 2.9, "O": 16.5}}, "structure": {"cell": {"a": 7.609, "b": 6.544, "c": 10.941, "beta": 95.64}, "sites": [["Sn", "2a", 0, 0, 0], ["Sn", "2e", 0.2385, 0.25, 0.5417], ["Sn", "2e", 0.6437, 0.25, 0.7991], ["P", "2e", 0.2379, 0.25, 0.2253], ["P", "2e", 0.3115, 0.25, 0.8793], ["P", "2e", 0.799, 0.25, 0.5215], ["O", "2e", 0.0757, 0.25, 0.1177], ["O", "2e", 0.1552, 0.25, 0.3445], ["O", "2e", 0.3593, 0.25, 0.7433], ["O", "2e", 0.4986, 0.25, 0.9475], ["O", "2e", 0.6639, 0.25, 0.6196], ["O", "2e", 0.8772, 0.25, 0.9102], ["O", "2e", 0.9839, 0.25, 0.5917], ["O", "4f", 0.2088, 0.0558, 0.906], ["O", "4f", 0.237, 0.5661, 0.5634], ["O", "4f", 0.3448, 0.061, 0.2]], "relaxed_in": "r²SCAN", "starting_structure": "a calculated one from the Materials Project"}, "ground_state": {"method": "r²SCAN", "program": "our DFT code", "energy_above_hull_meV_per_atom": 120, "magnetic_order": "none"}, "notes_on_the_results": {"notes": ["The basins leave out 4% of the cell, where the density is under 0.001 electrons per bohr³.", "The remaining notes are on the crystal's structure and ground state.", "The ground state's Fermi level lies about 0.7 eV above a gap of about 2.0 eV, with 2 electrons between them for every 38 atoms."]}, "run_times": {"this_property": ["Our DFT code, r²SCAN single point with Bader charges (38 atoms, 168 k-points): 35 s on 16 vCPUs (AMD EPYC)."]}}